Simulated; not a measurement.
{"formula": "In2O3", "space_group": "Ia-3", "property": "the elastic constants, and the bulk, shear and Young's moduli", "method": {"name": "small strains, starting from the crystal as relaxed in BEEF-vdW", "program": "VASP 6.6.1", "run_in": "BEEF-vdW", "as_run": ["VASP strained the relaxed crystal, in BEEF-vdW."], "in_general": "The cell is strained slightly along each independent direction, its atoms are relaxed, and the elastic constants are read from the stresses, in the ground state's own method and magnetic order. The moduli are Hill's means for a dense polycrystal at 0 K. They say how a perfect crystal gives at first, and nothing of when it yields or breaks. Our DFT code, VASP or ABINIT gives the forces and stresses, and our own scripts fit the constants to them. Outside our DFT code they also relax the atoms, and they correct VASP's stress for its cutoff."}, "notes": ["VASP strained the relaxed crystal, in BEEF-vdW."], "values": {"bulk_modulus_in_GPa": 138, "shear_modulus_in_GPa": 56, "Young's_modulus_in_GPa": 148}, "structure": {"cell": {"a": 10.322}, "sites": [["In", "8a", 0, 0, 0], ["In", "24d", 0.2833, 0, 0.25], ["O", "48e", 0.0956, 0.1398, 0.6323]], "relaxed_in": "BEEF-vdW", "starting_structure": "a measured one from the Crystallography Open Database"}, "notes_on_the_results": {"notes": ["Elastic constants in GPa (atoms relaxed under strains of about 1%): C₁₁ = 215, C₁₂ = 99.2, C₄₄ = 54.9.", "A polycrystal, by Hill's mean: bulk modulus 138 GPa, shear modulus 56.0 GPa, Young's modulus 148 GPa, Poisson's ratio 0.32."]}, "run_times": {"this_calculation": ["The learned potential PET-OMat, finite-difference Hessian to precondition DFT's relaxation, 3 runs (40 atoms): 9 to 12 s each on 4 vCPUs (Intel Xeon), summing to 33 s.", "VASP, BEEF-vdW relaxation in a fixed cell for the elastic constants, 3 runs (40 atoms, 5×5×5 k-mesh): from 11 min (2 steps) to 70 min (4 steps) on 32 vCPUs, summing to 1.9 h.", "Together these used 60 vCPU-hours."]}}